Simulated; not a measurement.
{"formula": "BiAu3O6", "space_group": "C2/m", "property": "refractive index and optical absorption", "method": {"name": "r²SCAN by independent particles, moved to HSE06's gap, without excitons, local fields, phonons or spin–orbit coupling", "program": "dft", "known_error": "In our tests on 54 crystals with direct gaps over 1.2 eV, it missed the refractive index measured below the gap by 3% on average, while Abbe numbers were about a quarter too high, and absorption near the edge was often only half the measured."}, "notes": ["The onsets share the error of HSE06's gap. In our one test on a compound with trivalent Cu, Ag or Au, the mixed-valent AgO, HSE06's gap was a few tenths of an eV narrower than the measured one, though it often overstates other metals' gaps between d levels.", "Coordinates of k are in the reciprocal axes of the conventional cell."], "caution": "Some of these results are doubtful; see the notes after them.", "structure": {"cell": {"a": 10.255, "b": 6.961, "c": 4.102, "beta": 94.91}, "sites": [["Bi", "2a", 0, 0, 0], ["Au", "2b", 0, 0.5, 0], ["Au", "4f", 0.25, 0.25, 0.5], ["O", "4i", 0.1521, 0, 0.555], ["O", "8j", 0.1233, 0.286, 0.1115]], "relaxed_in": "r²SCAN", "starting_structure": "a guess, made by putting other elements into another crystal's structure, and relaxing or resizing it with learned potentials"}, "values": {"refractive_index_at_long_wavelengths": 2.67, "electronic_permittivity": 7.11, "refractive_index_at_589_nm": 2.96, "refractive_index_at_589_nm_by_polarisation": {"at 40° from c": 2.42, "along b": 3.18, "at 45° from a": 3.21}, "birefringence_at_long_wavelengths": 0.569, "birefringence_at_589_nm": 0.79, "abbe_number": null, "onset_of_direct_absorption_at_1_per_μm_eV": 1.84, "onset_above_band_gap_eV": 0.47, "onset_of_direct_absorption_at_10_per_μm_eV": 2.66, "direct_absorption_at_589_nm_per_μm": 4.3, "efficiency_of_an_ideal_solar_cell_0.5_μm_thick_by_direct_absorption_percent": 17.8}, "ground_state": {"method": "r²SCAN", "program": "dft", "energy_above_hull_meV_per_atom": 0, "magnetic_order": "none"}, "notes_on_the_results": {"notes": ["Every transition is moved up by 0.93 eV, which makes the least direct gap 1.83 eV, as in HSE06. The band gap in HSE06 is 1.37 eV, and without phonons nothing is absorbed between the two.", "The transition across r²SCAN's least direct gap, at a point near k = (0.31, 0, −0.35), is weak: its Kane energy 2|p|²/m is 0.12 eV, as a mean over polarisations. The first transition at that point whose mean Kane energy is 1 eV or more lies 2.35 eV higher.", "Some polarisation reaches 1 per μm at 1.83 eV, and at 1.93 eV all of them do, a spread of 0.10 eV. The first polarisation lies at 40° from a and the last along b, 90° apart.", "Up to 9 eV, the mean ε₂, smoothed, has peaks of 4.5 at 3.0 eV and 10 at 4.9 eV.", "Light of 589 nm lies above the direct gap, so the index there is the real part of a complex one, which we haven't tested and which can change fast with the wavelength. The mean index rises by 0.0242 from 656 to 486 nm, for an Abbe number of 80.9, which doesn't count, since the crystal absorbs at or near those wavelengths.", "Sunlight (AM1.5G) offers 34.1 mA/cm² above the band gap of 1.37 eV, of which a film 500 nm thick on a mirror, with no reflection at its front, absorbs 18.4 by direct transitions. With only the radiative loss of a perfect absorber with that gap, a film's efficiency would be 17.8%. With so indirect a gap a real film also absorbs with a phonon's help, as silicon does, and could be far more efficient. That is as uncertain as the absorption near the edge.", "The shift exceeds the gap that it corrects, so the strength of the absorption near the edge is uncertain. If p, d or f levels of Bi and Au form a band edge, spin–orbit coupling mixes them, which can brighten a weak or forbidden transition, though not one that parity forbids, and can shrink the spread between polarisations.", "In hindsight, the test on AgO probably shows no error of HSE06's.", "The remaining notes are on the crystal's structure and ground state.", "The crystal's relaxation began in space group P-1 with 10 atoms in the primitive cell, and ended within 0.03 Å of the higher symmetry of space group C2/m.", "In r²SCAN, a gap as narrow as this crystal's is often half the real one, or less."]}, "run_times": {"this_property": ["HSE06 single point with band energies (10 atoms, 112 k-points, bands at 4 k-points): 30 s on 16 vCPUs (AMD EPYC).", "r²SCAN single point with independent-particle optics, 2 runs (10 atoms, 225 k-points): 12 s (1 k-point for the optics, 14 empty bands) and 79 s (32 empty bands) on 16 vCPUs (AMD EPYC).", "Together these used 32 vCPU-minutes."]}}